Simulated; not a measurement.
{"formula": "Mg7IrPt2", "space_group": "P3m1", "property": "orbital make-up of the electronic states", "method": {"name": "r²SCAN, with Löwdin's projections of the states", "program": "our DFT code", "known_error": "In our tests on 61 crystals, our DFT code and VASP agreed within 0.05 eV on a centre and 1 point on a share nine times in ten, but another choice of orbitals often changes a share by 10 to 60% of itself, and typically moves a centre by 0.1 eV, or by 0.3 for an early metal's d and 0.7 for a metal's p."}, "notes": ["Our DFT code projects the states on free atoms' orbitals, made orthogonal by Löwdin's method, and our own script averages over energy, so counts and shares are approximate.", "A shell's centre is the mean energy of the middle 80% of its filled states, over all its element's atoms, and its marks are the means around their 10% and 90% points. Its count includes its share of the bonds, so a formally empty shell has one too.", "Energies are from the Fermi level, and states are counted down to −12 eV. A shell may have gaps between its marks, so its centre is a mean and needn't be a level. Weight in a distant band can pull a mark far out, and the centre too.", "Densities of states are of both spins, and are converged to about 5%, except beside narrow peaks and in dips. Those at the Fermi level are averaged over about 0.1 eV, so beside a steep edge they take in its tail.", "These states are calculated without spin–orbit coupling, which would split Ir 5d and Pt 5d."], "caution": "Some of these results are doubtful; see the notes after them.", "structure": {"cell": {"a": 4.497, "c": 10.764}, "sites": [["Mg", "1a", 0, 0, 0], ["Mg", "1a", 0, 0, 0.2557], ["Mg", "1a", 0, 0, 0.5215], ["Mg", "1b", "1/3", "2/3", 0.3699], ["Mg", "1b", "1/3", "2/3", 0.8507], ["Mg", "1c", "2/3", "1/3", 0.1414], ["Mg", "1c", "2/3", "1/3", 0.6771], ["Ir", "1b", "1/3", "2/3", 0.1114], ["Pt", "1a", 0, 0, 0.7603], ["Pt", "1c", "2/3", "1/3", 0.4145]], "relaxed_in": "r²SCAN", "starting_structure": "a calculated one from the Alexandria database"}, "values": {"filled_shells": {"Ir 5d": {"electrons_per_atom": 8.9, "centre_eV": -2.21, "lower_mark_eV": -3.4, "upper_mark_eV": -1.3}, "Pt 5d": {"electrons_per_atom": 9.6, "centre_eV": -3.34, "lower_mark_eV": -4.0, "upper_mark_eV": -2.5}}, "states_at_the_fermi_level_per_eV_per_atom": 0.32, "mean_states_per_eV_per_atom_in_ranges_from_the_fermi_level": {"−1.5 to 0 eV": 0.3, "−0.3 to 0 eV": 0.3, "0 to 0.3 eV": 0.39, "0 to 1.5 eV": 0.38}, "shares_at_the_fermi_level_percent": {"Ir 5d": 11, "Pt 5d": 7, "the rest": 82}, "states_at_the_fermi_level_per_eV_per_atom_of_its_element": {"Ir 5d": 0.34, "Pt 5d": 0.11}}, "ground_state": {"method": "r²SCAN", "program": "our DFT code", "energy_above_hull_meV_per_atom": 61, "magnetic_order": "none"}, "notes_on_the_results": {"notes": ["Within 1.5 eV of the Fermi level the density of states, per eV and atom and averaged over about 0.1 eV, is highest (0.57) at the lower end of that range. Within 1.5 eV of the Fermi level it is lowest (0.19) at −1.00 eV.", "The rest of the states lies in shells that aren't named, such as most elements' outer s, or in no orbital, as between the atoms. At the Fermi level it is so large that the named shells are a poor description. Most metals' empty p shells aren't projected on, so their neighbours' counts and shares take in part of that weight."]}, "run_times": {"this_property": ["Our DFT code, r²SCAN single point with density of states (10 atoms, 324 k-points, 1,734-point k-mesh for the density of states): 29 s on 16 vCPUs (AMD EPYC)."]}}